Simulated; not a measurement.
{"formula": "As2Se3", "space_group": "P-3m1", "property": "refractive index and optical absorption", "method": {"name": "r²SCAN+rVV10 by independent particles, moved to HSE06's gap, without excitons, local fields, phonons or spin–orbit coupling", "program": "dft", "known_error": "In our tests on 54 crystals with direct gaps over 1.2 eV, it missed the refractive index measured below the gap by 3% on average, while Abbe numbers were about a quarter too high, and absorption near the edge was often only half the measured."}, "notes": ["Local fields would lower the index and the absorption most for light polarised perpendicular to its layers. In our tests on four layered semiconductors, that index less the one within the layers was 0.2 to 0.6 too high, so a large birefringence may be half the real one, and a small one many times too small or of the wrong sign."], "caution": "Some of these results are doubtful; see the notes after them.", "values": {"refractive_index_at_long_wavelengths": 5.16, "electronic_permittivity": 26.6, "refractive_index_at_589_nm": 6.91, "refractive_index_at_589_nm_by_polarisation": {"across c": 7.19, "along c": 6.5}, "birefringence_at_long_wavelengths": 0.656, "birefringence_at_589_nm": 0.697, "abbe_number": null, "onset_of_direct_absorption_at_1_per_μm_eV": 1.05, "onset_above_band_gap_eV": 0.16, "onset_of_direct_absorption_at_10_per_μm_eV": 1.32, "direct_absorption_at_589_nm_per_μm": 49, "efficiency_of_an_ideal_solar_cell_0.5_μm_thick_by_direct_absorption_percent": 26.1}, "measured": ["Measured on As2Se3 (phase not stated): electronic permittivity 8.8 (along c, 300 K).", "Measured on As2Se3 (amorphous): refractive index 2.81 (at 1560 nm, glass fibre).", "Measured on As2Se3 (amorphous): refractive index 2.8014 (at 3000 nm, 298 K).", "Measured on As2Se3 (phase not stated): refractive index 2.7 (single crystal, at 100000 nm, along c).", "Measured on As2Se3 (amorphous): refractive index 2.81 (at 1560 nm, fiber core glass).", "Measured on As2Se3 (amorphous): refractive index 2.83.", "Measured on As2Se3 (phase not stated): refractive index 2.9 (single crystal, at 20000 nm, along c).", "Measured on As2Se3 (amorphous): refractive index 2.83 (at 1550 nm, annealed glass)."], "structure": {"cell": {"a": 3.764, "c": 9.514}, "sites": [["As", "2d", "1/3", "2/3", 0.1845], ["Se", "1a", 0, 0, 0], ["Se", "2d", "1/3", "2/3", 0.6623]], "relaxed_in": "r²SCAN+rVV10", "starting_structure": "a calculated one from the Alexandria database"}, "ground_state": {"method": "r²SCAN+rVV10", "program": "dft", "energy_above_hull_meV_per_atom": 39, "magnetic_order": "none"}, "notes_on_the_results": {"notes": ["Every transition is moved up by 0.24 eV, which makes the least direct gap 0.89 eV, as in HSE06. That is also its band gap.", "The transition across r²SCAN+rVV10's least direct gap, at Γ, is weak: its Kane energy 2|p|²/m is 0.60 eV, as a mean over polarisations (0.00 across c and 1.8 along c). The first transition at that point whose mean Kane energy is 1 eV or more lies 0.43 eV higher.", "The polarisations' onsets lie close together: their spread, from where one reaches 1 per μm to where all do, is 0.04 eV.", "Up to 8 eV, the mean ε₂, smoothed, has peaks of 47 at 2.4 eV and 2.9 at 7.1 eV.", "Light of 589 nm lies above the direct gap, so the index there is the real part of a complex one, which we haven't tested and which can change fast with the wavelength. The mean index doesn't rise from 656 nm to 486, where it is 6.04 and 5.19, so it has no Abbe number.", "Sunlight (AM1.5G) offers 52.1 mA/cm² above the band gap of 0.89 eV, of which a film 500 nm thick on a mirror, with no reflection at its front, absorbs 46.9. With only the radiative loss of a perfect absorber with that gap, a film's efficiency would be 26.1%.", "Spin–orbit coupling, which is left out, narrows the band gap by 0.07 eV, and may move the onsets by as much.", "The onsets share the error of HSE06's gap. In our tests on 27 semiconductors to which it gave under 1 eV, HSE06 missed the measured gap by 0.2 eV on average.", "The remaining notes are on the crystal's structure and ground state.", "The crystal lies 39 meV per atom above another structure of this formula, a measured one (COD 9011471) in space group P2_1/c.", "At its size, the gap in r²SCAN+rVV10 is typically 20 to 40% too narrow, by our tests, and can be under half the real one."]}, "run_times": {"this_property": ["HSE06 single point with band energies (5 atoms, 144 k-points, bands at 6 k-points): 17 s on 16 vCPUs (AMD EPYC).", "r²SCAN+rVV10 single point with independent-particle optics, 2 runs (5 atoms, 400 k-points): 15 s (1 k-point for the optics, 9 empty bands) and 2.6 min (23 empty bands) on 4 vCPUs (AMD EPYC).", "Together these used 16 vCPU-minutes."]}}